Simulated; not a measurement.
{"fragment": "B", "formula": "B", "face": "γ-TiAl(110)", "about": "Part of a survey of atoms and small clusters of C, B, Si and P, some with N or O, which a precursor or co-reactant might leave in the thermal atomic layer deposition of TiAl on itself. The slab was cut from the crystal at rev-vdW-DF2's lattice (a = 2.808, c = 4.064 Å), and is 8.4 Å thick, with its lowest 57% of atoms held and Al outermost. Its indices are those of the usual four-atom cell, whose a is √2 times that one. In rev-vdW-DF2 it had the lowest surface energy, by only 1 to 3%, of 8 endings of 5 low-index faces that aren't polar, each in its smallest cell, at chemical potentials midway between those of the film's equilibria with its two neighbouring solids. In rev-vdW-DF2's tests of this slab with Cl, CO and an adatom, a finer k-mesh than the energies' moved an energy of adsorption by up to 0.02 eV (1.3%), a wider cell (where the site was the same) by 0.02 eV (1.4%), and more held layers by 0.09 eV (6.0%), where the percentages are of those energies' mean size. The film is taken to be this form of the crystal, though it may grow in another, or be amorphous. The clean slab has no moment in rev-vdW-DF2, but r²SCAN+rVV10 has a magnetic state that is 5 meV an atom lower, which isn't used.", "method": "Plane-wave PAW DFT. rev-vdW-DF2 made the structures and vibrations, from starts that learned potentials proposed, and r²SCAN+rVV10, optB88-vdW and RPBE are single points on those structures. optB88-vdW is close kin to rev-vdW-DF2, so their agreement shows little, and RPBE has no dispersion, so it binds large fragments too weakly. A star marks what is adsorbed. Each fragment is alone in its cell on a clean face, where a film that grows is crowded and rough. Energies are electronic, with no zero-point energy unless they say so. The slab is Al48Ti36, with its lowest 48 atoms held, in a cell of 1.37 nm² by 22.5 Å, with a dipole correction. Its k-mesh is 2×2 shifted for structures and 3×3 for energies, which are extrapolated from a Gaussian smearing of 0.2 eV. Each energy had a search for lower electronic states. rev-vdW-DF2's also tested for a magnet, and the other methods have spin only where it found one. Free molecules and solids were relaxed in rev-vdW-DF2 too, in cells and meshes of their own, and each method has one cutoff for them and the slab. Atoms count as bonded within 1.22 times the sum of their covalent radii plus 0.1 Å, and hollows of different stacking aren't told apart. Wavenumbers are with the slab held still, so by the reduced mass the stretch of a bond to one of its atoms is too low, by up to about half where that atom is much the lighter.", "search": "The learned potential PET-MAD relaxed 32 starts, which were made by docking it at random sites. Another learned potential relaxed 48 more starts. DFT relaxed 2 of the proposed structures.", "known_errors": ["Against 9 binding energies of H, O and small molecules on Ru, Rh and Ir, derived from measurements, the mean absolute error was 0.33 eV (29% of the mean size) in rev-vdW-DF2, 0.49 (43%) in r²SCAN+rVV10, 0.33 (29%) in optB88-vdW and 0.29 (25%) in RPBE. In rev-vdW-DF2, all of them were too strong. RPBE's error is mostly that of NH₃ and two alkanes, which it binds too weakly or not at all. In rev-vdW-DF2, 7 differences between them of over 0.2 eV (0.61 on average) were 25% off, and 100% had the right sign. So rev-vdW-DF2 missed our pass mark (0.2 eV and 25%, with differences under 50% off and 85% right in sign). Trends between faces are barely tested. No measured case had a halogen, a precursor or a large ligand, or was on Mo or a compound.", "No measured case had B, Si, P, a bare cluster or a C–C scission, and the error in an energy of formation grows with each atom.", "A random 75 early fragments were searched again, about three times as hard and from another seed. In rev-vdW-DF2 that found a state over 0.1 eV lower (3% of a mean formation energy) in 6 of them, by at most 0.8 eV. The larger ones among them had had about 50 to 65 starts on PET-MAD, where later ones have 112."], "formation_energy_eV": {"reaction": "BH3(g) → B* + 1.5 H2(g)", "rev-vdW-DF2": -0.42, "r²SCAN+rVV10": -0.41, "optB88-vdW": -0.32, "RPBE": -0.15, "range": "0.27 eV, 83% of their mean size (0.10 eV without RPBE)", "signs": "agree"}, "in_rev-vdW-DF2": {"bonded": "B to 2 Al and 2 Ti", "bonds_to_the_slab_Å": {"B1–Al(s)": [2.12, 2.13], "B1–Ti(s)": [2.13, 2.13]}, "bader_charge_e": -1.95, "work_function_eV": {"clean": 4.29, "with_it": 4.3}, "d_band_centre_of_the_bonded_atoms_when_clean_eV": 1.13, "largest_move_of_a_slab_atom_Å": 0.11, "wavenumbers_cm-1": "387 471 570", "poses_and_their_eV_above_it_on_the_structures_mesh": [["B to 2 Al and 2 Ti", 0.0], ["B to 4 Al and 2 Ti", 0.23]], "structure_Å": "B1 0.00 0.00 0.29; Ti(s) 0.00 1.42 -1.30; Ti(s) 0.00 -1.42 -1.30; Al(s) -2.11 0.00 0.07; Al(s) 2.11 0.00 0.07"}, "run_times": ["a search for a fragment's poses with the learned potential PET-MAD (85 atoms): 130 s on 16 vCPUs (Intel Xeon).", "relaxations with a learned potential, and not DFT (85 atoms): 9 s on one shared H100.", "rev-vdW-DF2 relaxation of a slab, 3 runs (84 to 85 atoms): 24 to 168 s each on 16 vCPUs (AMD EPYC, Intel Xeon).", "rev-vdW-DF2 single point on a slab, with a search for lower electronic states, 3 runs (84 to 85 atoms): 16 to 269 s each on 16 vCPUs (AMD EPYC).", "r²SCAN+rVV10 single point on a slab, with a search for lower electronic states, 2 runs (84 to 85 atoms): 80 to 147 s each on 16 vCPUs (AMD EPYC, Intel Xeon).", "optB88-vdW single point on a slab, with a search for lower electronic states, 2 runs (84 to 85 atoms): 35 to 55 s each on 16 vCPUs (AMD EPYC).", "RPBE single point on a slab, with a search for lower electronic states, 2 runs (84 to 85 atoms): 23 to 88 s each on 16 vCPUs (AMD EPYC, Intel Xeon).", "rev-vdW-DF2 force constants of an adsorbate by finite differences in the DFT code (85 atoms): 155 s on 16 vCPUs (Intel Xeon)."]}